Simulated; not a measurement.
{"formula": "K2RaMnV2O8", "space_group": "P-3m1", "property": "magnetic ground state among collinear orders", "method": {"name": "r²SCAN+U (U = 1.7 eV on Mn and 1 eV on V)", "program": "dft", "known_error": "On oxides and halides with a U in our tests, it told rightly whether a magnet has a net moment or is an antiferromagnet in 158 of 184, missed measured ordered moments by 0.3 μB on average, and gave an order to 10 of 11 that really have none."}, "notes": ["The moments are spins alone, and a site's is that within a sphere whose radius is about 0.4 of its atom's shortest bond.", "The values with spin–orbit coupling rest on a further run, with no atom moved and the spins started along c. All the others leave it out.", "Nearly all the compounds of Ra from which the hull is built are copies of like elements' compounds, so a missing competing phase is likelier than usual.", "In our tests on oxides of divalent Mn or Ni, the gap in r²SCAN with a U was mostly too narrow, by up to 1.8 eV."], "caution": "Some of these results are doubtful; see the notes after them.", "structure": {"cell": {"a": 5.736, "c": 7.456}, "sites": [["K", "2d", "1/3", "2/3", 0.3396], ["Ra", "1a", 0, 0, 0], ["Mn", "1b", 0, 0, 0.5], ["V", "2d", "1/3", "2/3", 0.7633], ["O", "2d", "1/3", "2/3", 0.9886], ["O", "6i", 0.1706, 0.8294, 0.6827]], "relaxed_in": "r²SCAN+U (U = 1.7 eV on Mn and 1 eV on V)", "starting_structure": "a guess, made by putting other elements into another crystal's structure, with its cell estimated from like compounds, by learned potentials and a fit to DFT's volumes"}, "values": {"magnetic_order": "ferromagnetic", "kind_of_order_is_decided_in_this_method": false, "net_moment_μB_per_formula_unit": 5.0, "magnetisation_T": 0.27, "site_moments_μB": {"Mn": 4.23, "V": 0.07}, "with_spin_orbit": {"sizes_of_spin_moments_μB": {"Mn": 4.23}, "net_spin_moment_μB_per_formula_unit": 5.0}, "without_it_on_the_same_k_points": {"sizes_of_spin_moments_μB": {"Mn": 4.23}, "net_spin_moment_μB_per_formula_unit": 5.0}, "list_of_orders": [{"order": "spins opposed in none of the Mn–Mn pairs at 5.74 Å and all at 7.46 Å", "energy_meV_per_magnetic_atom": 0.0}, {"order": "parallel spins", "energy_meV_per_magnetic_atom": 0}, {"order": "spins opposed in 2/3 of the Mn–Mn pairs at 5.74 Å and all at 7.46 Å", "energy_meV_per_magnetic_atom": 1.5}, {"order": "spins opposed in 2/3 of the Mn–Mn pairs at 5.74 Å and half at 7.46 Å", "energy_meV_per_magnetic_atom": 1.5}]}, "ground_state": {"method": "r²SCAN+U", "program": "dft", "energy_above_hull_meV_per_atom": 0}, "notes_on_the_results": {"notes": ["By their coarse meshes of k-points, the list's energies can be several meV off.", "The magnetic order is undecided, since the lowest states are too close to rank with confidence. One of them has opposed spins and no net moment, and the values are for another.", "This is the lowest state found from five collinear starts. The list's distances and energies, per Mn, are from rougher runs with fewer k-points, on the structure relaxed from parallel spins. With the full k-points, and relaxed only where that promised a gain, the best other state lies within 0.1 meV per Mn of it. The gap depends on the order: in r²SCAN+U and on the same k-points, another state, with opposed spins and no net moment, has a gap that is 0.05 eV wider. The list leaves out further states, from +1.5 up."]}}